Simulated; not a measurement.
{"formula": "Tl2Fe(SO4)2·6H2O", "space_group": "P2_1/c", "property": "band gap and magnetic moments under pressure", "method": {"name": "r²SCAN+U (U = 2.5 eV on Fe), from cells of slightly less and more volume with the shape and atoms relaxed, at 0 K", "program": "dft", "known_error": "In our tests of r²SCAN on nine mostly stiff crystals without moments, the gap's dE/d ln V was on average 1.0 eV from the measured one and its dE/dP 7 meV per GPa, though a soft crystal's error per GPa can be many times that, and those tests say nothing of a magnet's slopes."}, "notes": ["The slopes leave out spin–orbit coupling, which can change them.", "The remaining notes are on the crystal's structure and ground state.", "In our tests on oxides, the gap in r²SCAN with a U missed measured ones by 0.5 eV on average, and was about as often too wide as too narrow.", "With spin–orbit coupling a gap in r²SCAN+U is usually too narrow, so it needn't be nearer the real one than the gap without.", "r²SCAN+U can choose the wrong magnetic order, or give one to a crystal that really has none."], "caution": "Some of these results are doubtful; see the notes after them.", "values": {"gap_slope_with_pressure_meV_per_GPa": -12.0, "gap_slope_with_log_volume_eV": 0.32, "least_direct_gap_slope_with_log_volume_eV": 0.33, "log_moment_slope_with_log_volume": 0.0, "hydrostatic_bulk_modulus_GPa": 26.9}, "structure": {"cell": {"a": 6.247, "b": 12.364, "c": 9.183, "beta": 105.56}, "sites": [["Tl", "4e", 0.3465, 0.15, 0.6324], ["Fe", "2a", 0, 0, 0], ["H", "4e", 0.0089, 0.6904, 0.6515], ["H", "4e", 0.0759, 0.5997, 0.7759], ["H", "4e", 0.0992, 0.1264, 0.2523], ["H", "4e", 0.3264, 0.0957, 0.2184], ["H", "4e", 0.3255, 0.6463, 0.5258], ["H", "4e", 0.3386, 0.5625, 0.4008], ["S", "4e", 0.2661, 0.6341, 0.0928], ["O", "4e", 0.0197, 0.115, 0.8261], ["O", "4e", 0.0521, 0.673, 0.1159], ["O", "4e", 0.1714, 0.116, 0.1712], ["O", "4e", 0.226, 0.5671, 0.955], ["O", "4e", 0.3002, 0.5697, 0.4972], ["O", "4e", 0.3857, 0.5671, 0.2245], ["O", "4e", 0.4084, 0.7282, 0.0814]], "relaxed_in": "r²SCAN+U (U = 2.5 eV on Fe)", "starting_structure": "a calculated one from the Materials Project"}, "ground_state": {"method": "r²SCAN+U", "program": "dft", "energy_above_hull_meV_per_atom": 0, "band_gap_eV": 3.34, "band_gap_with_spin_orbit_eV": 3.04, "magnetic_order": "ferromagnetic", "kind_of_order_is_decided_in_this_method": false}, "notes_on_the_results": {"notes": ["With 2% less and more volume (steps of 0.02 in ln V), and the shape and atoms relaxed, in the same magnetic order, the pressure changes by +0.57 and −0.51 GPa, which is a bulk modulus of 26.9 GPa. Each 1% of volume changes a by 0.41%, b by 0.25% and c by 0.27%, and the angles too.", "The r²SCAN+U gap changes by −5 meV when squeezed and by +8 meV when stretched, so dE/d ln V is 0.32 eV and dE/dP is −12.0 meV per GPa.", "The gap stays direct, so the least direct gap has nearly the same slope.", "The integral of the spin density's size, which is 0.13 μB per atom, changes by +0.01% when squeezed and by −0.01% when stretched, so d ln m/d ln V is 0.00. The net moment doesn't change.", "A slope of under 1 eV in the volume is within the method's error, so even its sign is unsure.", "The remaining notes are on the crystal's structure and ground state.", "The magnetic order is undecided, since the lowest states are too close to rank with confidence.", "The ground state's band edges weren't searched for again with spin–orbit coupling, so its gap with that may be too wide."]}, "run_times": {"this_property": ["r²SCAN+U relaxation in a fixed cell, 9 runs (62 atoms, 63 k-points, spin-polarised): from 54 s (1 step) to 3.5 min (7 steps) on 16 vCPUs (AMD EPYC), summing to 20 min.", "r²SCAN+U single point with band energies, 3 runs (62 atoms, 63 k-points, spin-polarised): from 52 s (bands at 35 k-points) to 2.8 min (bands at 41 k-points) on 16 vCPUs, summing to 5.9 min.", "Together these used 7.0 vCPU-hours."]}}